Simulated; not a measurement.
{"formula": "CaRuPd2Ga4", "space_group": "R-3m", "property": "Mössbauer parameters", "of": {"nucleus": "99Ru"}, "method": {"name": "r²SCAN", "program": "dft", "known_error": "In our tests its isomer shifts missed 11 measured ones by 0.06 mm/s on average, of a range of 1.9."}, "notes": ["The parameters are for atoms at rest. Velocities are for the γ ray of 89.4 keV. The coupling is eQVzz, for the excited level's tabulated quadrupole moment Q of +231 mb (Stone, IAEA, INDC(NDS)-0833, 2021).", "The isomer shift is against Ru metal, from the density at the nucleus by a straight line that is fitted to the measured shifts of 11 sites. Four of those are complex ions, which we calculated in salts of our own choice. We haven't compared this nucleus's calculated couplings with measured ones."], "caution": "Some of these results are doubtful; see the notes after them.", "values": {"sites": {"Ru": {"isomer_shift_mm_per_s": -0.58, "quadrupole_coupling_mm_per_s": 0.03}}}, "structure": {"cell": {"a": 4.216, "c": 27.046}, "sites": [["Ca", "3a", 0, 0, 0], ["Ru", "3b", 0, 0, 0.5], ["Pd", "6c", 0, 0, 0.2344], ["Ga", "6c", 0, 0, 0.1348], ["Ga", "6c", 0, 0, 0.4037]], "relaxed_in": "r²SCAN", "starting_structure": "a calculated one from the Alexandria database"}, "ground_state": {"method": "r²SCAN", "program": "dft", "energy_above_hull_meV_per_atom": 96, "magnetic_order": "none"}, "notes_on_the_results": {"notes": ["At Ru, a coarser mesh of k-points changes the quadrupole coupling by 0.01 mm/s.", "So its gradient, in 10²¹ V/m², isn't given as a value: Vzz = +0.38 along c (towards a neighbouring Ga) and η = 0.", "By Löwdin's projections, Ru's d orbitals hold 7.60 electrons, and dxy + dx²−y² − (dxz + dyz)/2 − dz² is +0.08, with z along the axis of Vzz. These counts move charge from anions to cations, so they compare only between sites with like neighbours, and to about 0.03 electron. A positive imbalance makes Vzz more positive, but uneven p orbitals, which aren't counted, often outweigh it."]}, "run_times": {"this_property": ["r²SCAN single point with electric field gradients (8 atoms, 3,267 k-points): 22 s on 16 vCPUs (Intel Xeon).", "r²SCAN single point with electric field gradients (8 atoms, 1,350 k-points): 33 s on 4 vCPUs (Intel Xeon).", "r²SCAN single point (8 atoms, 722 k-points): 23 s on 4 vCPUs (AMD EPYC).", "Together these used 9.6 vCPU-minutes."]}}